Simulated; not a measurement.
{"formula": "Ca4C3S", "space_group": "R3m", "property": "band gap", "method": {"name": "HSE06, without phonons or spin–orbit coupling", "program": "dft", "known_error": "In our tests HSE06 closed several narrow gaps, of up to 0.3 eV, and an optical one of 0.75 eV. A zero can also be false where the real crystal has a lower symmetry."}, "notes": ["The calculation keeps the crystal's symmetry, so it could miss a gap that needs orbitals or charges to order, or atoms to pair."], "structure": {"cell": {"a": 4.012, "c": 36.623}, "sites": [["Ca", "3a", 0, 0, 0], ["Ca", "3a", 0, 0, 0.1512], ["Ca", "3a", 0, 0, 0.4092], ["Ca", "3a", 0, 0, 0.5768], ["C", "3a", 0, 0, 0.706], ["C", "3a", 0, 0, 0.7423], ["C", "3a", 0, 0, 0.7788], ["S", "3a", 0, 0, 0.2867]], "relaxed_in": "r²SCAN+rVV10", "starting_structure": "a calculated one from the Open Quantum Materials Database"}, "values": {"band_gap_eV": 0.0}, "ground_state": {"method": "r²SCAN+rVV10", "program": "dft", "energy_above_hull_meV_per_atom": 101, "band_gap_eV": 0.0, "magnetic_order": "none"}, "run_times": {"this_property": ["HSE06 single point with band energies (8 atoms, 100 k-points, bands at 5 k-points): 28 s on 16 vCPUs (AMD EPYC)."]}}